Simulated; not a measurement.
{"series": "Films of Mg2Cu (space group Fddd) with diffuse faces", "what_changes": "the face and the current's direction", "about": "These values are gathered from the members' own records, and the series may have further members that aren't given here. A pair of members is compared in the methods that have both. The methods disagree on it if two put it in opposite orders, each by more than any stated margin, and it's otherwise too close to tell if one is within that margin. Signs are counted likewise. A percentage is null where the mean size is within the margin. Agreement between methods doesn't show that they're right.", "quantities": [{"quantity": "the resistivity at 10 nm and 295 K, in µΩ cm", "methods_and_checks": ["Plane-wave PAW DFT, on perfect crystals, each at its functional's own 0 K lattice. Each film or square line is a flawless single crystal at 295 K, with the bulk's bands, and with walls that are assumed to scatter every electron diffusely. Grain boundaries, liners, surface states and confinement are left out, so the narrowest widths only show that model's limit. It's solved in the relaxation-time approximation, in which each state takes the transport time of the nearest patch of the Fermi surface in the bulk's full Boltzmann solution for scattering by phonons. A mean is over 192 evenly spread orientations, as for long grains in series. This model passed its lab check on elemental metals' films. With diffuse faces the main method differed from 16 measured rises in resistivity of thin single-crystal films, of 6 elemental metals and nearly all from one laboratory, by 39% on average (12 too low), where our limit for passing is 50%, and gave about half of the one magnet's. It differed from 12 less certain values by a factor of 1.5 on average. An earlier study of this model missed a stricter limit on more films. Lines are unchecked. No compound has a firm check. The indices count a conventional cell whose a, b and c are 5.23, 8.95 and 18.19 Å."], "members": [{"member": "(001), with the current along [110]", "r²SCAN": 12.7, "PBEsol": 11.5, "RPBE": 12.0}, {"member": "(001), with the current at right angles to [110]", "r²SCAN": 11.5, "PBEsol": 10.6, "RPBE": 11.2}, {"member": "(100), with the current along [010]", "r²SCAN": 14.6, "PBEsol": 13.5, "RPBE": 13.9}, {"member": "(100), with the current at right angles to [010]", "r²SCAN": 15.5, "PBEsol": 14.2, "RPBE": 14.8}, {"member": "(010), with the current along [100]", "r²SCAN": 9.49, "PBEsol": 8.99, "RPBE": 9.69}, {"member": "(010), with the current at right angles to [100]", "r²SCAN": 16.3, "PBEsol": 15.1, "RPBE": 15.8}, {"member": "(110), with the current along [1-10]", "r²SCAN": 11.8, "PBEsol": 10.6, "RPBE": 11.1}, {"member": "(110), with the current at right angles to [1-10]", "r²SCAN": 16.3, "PBEsol": 14.9, "RPBE": 15.5}, {"member": "(101), with the current along [010]", "r²SCAN": 14.6, "PBEsol": 13.4, "RPBE": 13.8}, {"member": "(101), with the current at right angles to [010]", "r²SCAN": 15.5, "PBEsol": 14.2, "RPBE": 14.8}, {"member": "(011), with the current along [100]", "r²SCAN": 9.82, "PBEsol": 9.3, "RPBE": 10.0}, {"member": "(011), with the current at right angles to [100]", "r²SCAN": 14.2, "PBEsol": 13.0, "RPBE": 13.6}, {"member": "(111), with the current along [1-10]", "r²SCAN": 11.9, "PBEsol": 10.8, "RPBE": 11.2}, {"member": "(111), with the current at right angles to [1-10]", "r²SCAN": 15.6, "PBEsol": 14.3, "RPBE": 14.9}], "agreement": {"margin": 0.1, "all methods": {"on_each_member's_sign": {"agree": 14, "disagree": 0}, "on_each_pair's_order": {"agree": 83, "disagree": 0, "too_close_to_tell": 8}}, "PBEsol against r²SCAN": {"on_each_member's_sign": {"agree": 14, "disagree": 0}, "on_each_pair's_order": {"agree": 84, "disagree": 0, "too_close_to_tell": 7}, "mean_difference": -1.1, "mean_absolute_difference_as_percent_of_the_mean_size": 8.1, "mean_absolute_difference_in_changes_between_members_as_percent_of_their_mean_size": 10.4}, "RPBE against r²SCAN": {"on_each_member's_sign": {"agree": 14, "disagree": 0}, "on_each_pair's_order": {"agree": 83, "disagree": 0, "too_close_to_tell": 8}, "mean_difference": -0.537, "mean_absolute_difference_as_percent_of_the_mean_size": 4.4, "mean_absolute_difference_in_changes_between_members_as_percent_of_their_mean_size": 11.9}}}]}